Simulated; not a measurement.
{"formula": "Cs4OsH6", "space_group": "Im-3m", "property": "Bader charges", "method": {"name": "r²SCAN+rVV10, with Bader's analysis of the density", "program": "our DFT code", "known_error": "In our tests on over 100 crystals, our DFT code's and VASP's mean charges of an element differed by 0.01 e in the median, and by about 0.3 e at most, in perchlorates, where our DFT code's match a calculation with all the electrons."}, "notes": ["A Bader charge is not an oxidation state: in a salt it's usually smaller, and in an alloy it also counts how the atoms share the space.", "Our own script averages the atoms' charges, and gives any maximum of the density on a bond between two like atoms of a non-metal or metalloid to those atoms.", "Electrons between the atoms, as in an electride, count as an atom's unless the density has a maximum there.", "The values leave out spin–orbit coupling.", "The remaining notes are on the crystal's structure and ground state.", "r²SCAN+rVV10 can give a metal moments that are too large, or that the real one lacks, and can choose the wrong order."], "caution": "The crystal's structure or ground state is in some doubt; see the notes after the results.", "values": {"mean_charges_e": {"Cs": 0.71, "Os": 0.31, "H": -0.52}, "mean_basin_volumes_Å3": {"Cs": 46.1, "Os": 19.9, "H": 12.9}}, "structure": {"cell": {"a": 8.511}, "sites": [["Cs", "8c", 0.25, 0.25, 0.25], ["Os", "2a", 0, 0, 0], ["H", "12e", 0.2057, 0, 0]], "relaxed_in": "r²SCAN+rVV10", "starting_structure": "a calculated one, made by putting other elements into a structure from the Materials Project or the Crystallography Open Database and relaxing it with the learned potential PET-OMat"}, "ground_state": {"method": "r²SCAN+rVV10", "program": "our DFT code", "energy_above_hull_meV_per_atom": 146, "magnetic_order": "ferromagnetic", "kind_of_order_is_decided_in_this_method": false}, "notes_on_the_results": {"notes": ["The basins leave out 9% of the cell, where the density is under 0.001 electrons per bohr³.", "The remaining notes are on the crystal's structure and ground state.", "Another structure of this formula, one built by analogy with a form of Li₄OsH₆, in space group R-3c, lies 56 meV per atom below the crystal.", "The magnetic order is undecided, since the lowest states are too close to rank with confidence.", "A distortion to a lower symmetry strains the crystal by up to 1.0% and shifts atoms by up to 0.02 Å, which is averaged out in the structure that is given.", "Spin–orbit coupling takes the ground state's largest spin moment from 0.20 to 0.12 μB."]}, "run_times": {"this_property": ["Our DFT code, r²SCAN+rVV10 single point with Bader charges (22 atoms, 128 k-points, spin-polarised): 57 s on 16 vCPUs (Intel Xeon)."]}}